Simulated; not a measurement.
{"material": "amorphous Hf₆₁Ta₁₇Zr₁₇Pb₅ oxide", "nominal_atomic_percent": {"Hf": 20.1, "O": 67.05, "Pb": 1.65, "Ta": 5.6, "Zr": 5.6}, "how_its_cells_were_made": "The learned potential PET-MAD-S 1.6 cooled 6 melts of about 100 atoms (starting temperature 4300 to 4500 K) at 95 to 98 K/ps, with its pressure corrected to DFT's, to 45% of their starting temperature, and then to 300 K in a few ps. VASP, in r²SCAN+rVV10 without spin, then relaxed each glass's atoms and volume at 0 K. Springs kept the hot anions from pairing. So fast a quench leaves more disorder than a real glass has, and the composition may really crystallise or unmix.", "cell": "Number 5 of 6. One cell's values scatter about the glass's.", "atoms_in_the_cell": {"Hf": 20, "O": 68, "Pb": 1, "Ta": 6, "Zr": 6}, "structure": {"method": "A learned potential's quench, last relaxed in r²SCAN+rVV10 by our DFT code.", "cubic_cell_side_angstrom": 10.896, "positions_angstrom": {"Hf": [[10.61, 10.33, 7.81], [2.39, 3.64, 2.98], [7.88, 9.94, 5.28], [0.47, 2.32, 8.84], [3.85, 3.9, 7.48], [8.61, 3.83, 8.77], [3.39, 2.8, 10.43], [3.91, 6.21, 5.29], [2.01, 1.67, 5.87], [1.74, 7.73, 7.56], [4.67, 5.62, 1.82], [7.18, 2.8, 2.9], [4.99, 0.78, 5.11], [9.1, 7.39, 6.9], [3.49, 6.4, 9.76], [10.35, 1.09, 3.24], [9.86, 6.93, 3.87], [3.24, 10.19, 9.3], [6.95, 5.04, 5.99], [6.57, 6.24, 9.35]], "O": [[4.69, 10.25, 2.85], [3.75, 9.78, 0.23], [5.7, 9.76, 5.3], [1.28, 2.94, 10.69], [7.96, 5.84, 7.82], [5.63, 1.92, 3.68], [10.24, 5.45, 0.35], [0.48, 8.54, 0.28], [4.83, 10.52, 8.02], [5.34, 7.32, 2.83], [4.57, 1.45, 0.53], [0.37, 7.23, 2.4], [3.69, 8.07, 8.54], [2.58, 1.17, 9.45], [7.56, 9.51, 3.33], [2.87, 6.61, 0.86], [9.02, 3.81, 2.0], [1.48, 9.43, 8.73], [8.96, 10.03, 0.28], [7.66, 3.67, 4.72], [10.66, 0.38, 9.74], [0.04, 6.62, 7.13], [1.73, 0.13, 1.13], [2.59, 5.66, 6.77], [10.53, 4.18, 8.14], [4.13, 2.06, 6.44], [9.32, 0.04, 6.28], [7.44, 8.66, 6.7], [9.39, 1.93, 8.01], [7.53, 4.73, 10.24], [7.44, 1.54, 1.38], [3.02, 1.71, 2.82], [1.51, 6.76, 9.56], [6.49, 9.13, 0.66], [7.36, 3.4, 7.19], [4.93, 4.52, 5.81], [8.39, 6.8, 2.58], [6.45, 4.61, 2.08], [3.29, 8.04, 6.01], [0.53, 2.78, 2.77], [9.27, 8.8, 8.59], [1.9, 3.17, 7.48], [10.19, 1.4, 1.19], [8.03, 7.21, 10.64], [5.72, 6.87, 5.85], [10.51, 10.12, 2.53], [9.44, 8.48, 5.09], [7.29, 2.35, 9.51], [6.38, 8.21, 8.86], [0.93, 0.92, 7.37], [6.8, 0.91, 6.3], [3.08, 4.51, 9.41], [5.02, 5.6, 8.28], [3.13, 0.04, 5.32], [0.78, 0.64, 4.59], [0.26, 5.62, 4.6], [9.7, 2.96, 10.31], [2.17, 3.51, 4.98], [0.66, 9.08, 6.47], [8.56, 6.12, 5.39], [4.77, 2.7, 8.87], [3.47, 5.43, 3.48], [1.23, 4.79, 1.67], [10.48, 2.96, 5.65], [8.53, 1.29, 4.04], [7.25, 10.78, 9.36], [5.24, 6.31, 0.0], [3.72, 3.9, 1.31]], "Pb": [[1.69, 9.43, 4.43]], "Ta": [[6.06, 8.99, 2.42], [10.76, 3.51, 1.06], [3.6, 0.33, 1.59], [0.05, 10.3, 0.68], [7.83, 9.01, 9.99], [0.92, 6.66, 0.71]], "Zr": [[5.32, 8.61, 6.98], [8.47, 1.2, 10.69], [6.15, 1.31, 8.24], [0.63, 4.64, 6.3], [8.22, 5.51, 1.14], [8.73, 2.14, 6.02]]}}, "density": {"method": "The volume that VASP's r²SCAN+rVV10 gave after the learned potential's quench.", "known_error": "It was 4% from the measured density (root mean square) in 45 oxide glasses and dense films.", "g_per_cm3": 8.34}, "thermal_conductivity": {"method": "Calculated by the harmonic theory of Allen and Feldman, in r²SCAN+rVV10 without spin, by our plane-wave PAW DFT code. That relaxed the cell's atoms again at its volume, to 0.003 eV/Å, and found its force constants by perturbation theory, at 500 eV and Γ. They were interpolated to 4×4×4 wavevectors, with the long-ranged forces of the Born charges. A mode's diffusivity sums its couplings to the others by the heat flux, and we gave that sum's delta function a Gaussian's standard deviation of 1.1 meV, which is four spacings of the lower half of the modes. The modes have Bose–Einstein statistics, and the structure is frozen at every temperature. Anharmonicity, the long free paths of sound waves, any electrons' heat and a film's interfaces are left out.", "known_error": "It usually reads low, and it failed its check on films. For about 55 bulk oxide glasses at room temperature, it gave a median 0.8 of the measured value, and 0.65 to 1.1 for eight in ten. About a quarter of those were measured as diffusivities, which we multiplied by our own heat capacities. For 19 oxide and nitride films the median was 0.8 too, but that range was 0.5 to 1.6, and it predicted the changes between one laboratory's films no better than assuming none. In–Zn and In–Ga–Zn oxides read 0.45 to 0.75, and no oxide of Hf or Zr could be checked. Other temperatures are nearly unchecked, and the cold values can be much lower still, as Si₃N₄'s was at 100 K.", "at_300_k_w_per_m_k": 0.762, "along_x_y_and_z_at_300_k_w_per_m_k": [0.775, 0.809, 0.702], "by_temperature_w_per_m_k": {"100 K": 0.375, "150 K": 0.516, "200 K": 0.625, "250 K": 0.704, "300 K": 0.762, "400 K": 0.836, "500 K": 0.877, "600 K": 0.902}}, "dielectric_response": {"method": "Perturbation theory in r²SCAN+rVV10 by our DFT code, on a shifted 2×2×2 mesh, with the ions' part from the harmonic modes at Γ. One soft mode can dominate that part in a cell.", "known_error": "These weren't themselves checked against measurements. In 356 oxide cells both constants were a median 2% above those of a method in VASP, whose static constant erred by about 25% against measured oxides. That one was 1.6 to 1.8 times too high for five of nine films with much La or Zr, and only 0.4 to 0.6 of the four highest measured constants, those of Nb₂O₅, SrTa₂O₆, LaLuO₃ and a bismuth borate.", "electronic_dielectric_constant": 4.44, "static_dielectric_constant": 19.2, "mean_born_charges_e": {"Hf": 5.01, "O": -2.51, "Pb": 3.06, "Ta": 6.09, "Zr": 5.16}}, "run_times": ["r²SCAN+rVV10 relaxation, perturbation theory with a field and Allen–Feldman sums in our DFT code (101 atoms): 756 s on 16 vCPUs (AMD EPYC)."]}